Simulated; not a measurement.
{"formula": "Sc3InO", "space_group": "Pm-3m", "property": "surface energy and work function", "of": {"face": "(1 1 0)", "termination": "half a plane of Sc, with ScInO at 1.57 Å beneath it as cut"}, "method": {"name": "r²SCAN on a slab", "program": "dft", "known_error": "In our r²SCAN tests, work functions were 0.2 eV too low on average and up to 0.7 (37 faces of 16 crystals), and five elements' mean surface energies within 21% of measurement; compounds' are untested."}, "notes": ["The surface stress is rough: in our test on one face of a metal, it went from 0.8 to 1.9 N/m with the mesh and the thickness.", "The cut leaves half of one plane on each side, and a face that ends in a whole plane can have very different values.", "The cut breaks 21.6 Sc–In (3.14 Å), 21.6 Sc–Sc (3.14 Å) and 7.2 Sc–O (2.22 Å) bonds per nm², for the two new faces together.", "The slab is bare and stoichiometric. A learned potential (PET-OMat) chose its cut and starting positions, from which r²SCAN relaxed it. A reconstruction may have been missed, and no other thickness was tried."], "values": {"surface_energy_J_per_m2": 1.41, "work_function_eV": 3.28, "tensile_surface_stress_averaged_over_directions_N_per_m": 0.7, "outer_atoms_move_out_from_slab_middle_A": {"Sc": -0.08}}, "structure": {"cell": {"a": 4.434}, "sites": [["Sc", "3c", 0, 0.5, 0.5], ["In", "1a", 0, 0, 0], ["O", "1b", 0.5, 0.5, 0.5]], "relaxed_in": "r²SCAN", "starting_structure": "a calculated one, made by putting other elements into a structure from the Materials Project or the Crystallography Open Database and relaxing it with the learned potential PET-OMat", "slab": {"atoms": 50, "thickness_A": 15.7, "surface_cell": {"a": 6.27, "b": 8.87, "gamma": 90.0}}}, "ground_state": {"method": "r²SCAN", "program": "dft", "energy_above_hull_meV_per_atom": 0, "magnetic_order": "none"}, "notes_on_the_results": {"notes": ["Another cut of this face gives 1.53 J/m², as the mean of its two sides."]}, "run_times": {"this_property": ["The learned potential PET-OMat, first guess at the structure, which DFT may not use (5 atoms): 10 s on 4 vCPUs (AMD EPYC).", "The learned potential PET-OMat, screening and relaxations of candidate slabs, 3 runs (at most 112 atoms): from 31 s (1 face) to 74 s (7 faces) on 16 vCPUs, summing to 2.3 min.", "r²SCAN relaxation in a fixed cell, 5 runs (cell with vacuum): from 25 s (20 atoms, 81 k-points, 4 steps) to 2.8 min (60 atoms, 24 k-points, 6 steps) on 16 vCPUs (Intel Xeon), summing to 7.0 min.", "r²SCAN single point, 7 runs: from 24 s (20 atoms, 169 k-points, cell with vacuum) to 1.7 min (60 atoms, 45 k-points, cell with vacuum) on 16 vCPUs, summing to 7.5 min.", "r²SCAN single point, 3 runs (5 atoms): from 18 s (2,535 k-points) to 46 s (2,457 k-points) on 4 vCPUs (Intel Xeon), summing to 82 s.", "Together these used 4.6 vCPU-hours.", "These runs were for 5 cuts of its faces together."]}}